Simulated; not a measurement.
{"formula": "CaSnSeS", "space_group": "Pmm2", "property": "infrared spectrum", "method": {"name": "r²SCAN+rVV10, from the harmonic vibrations at Γ and the Born charges, with the response to a field in r²SCAN", "program": "dft", "known_error": "In our tests of r²SCAN on 200 measured infrared and Raman lines of 41 crystals, half of the frequencies were within 1.6% and nine in ten within 7%, soft ones worst, but no intensity was compared with a measurement."}, "notes": ["Only a few kinds of bond are examined in naming a mode's motion, so it may also stretch others.", "The lines are at their harmonic, transverse frequencies. Stability away from Γ wasn't calculated. Intensities are areas, averaged over directions and for a mole of the formula as it's written. A relative one has the largest as 100. Brackets give the direction of the field that is absorbed. Only the main shares of the kinetic energy are given.", "The remaining notes are on the crystal's structure and ground state.", "With spin–orbit coupling a gap in r²SCAN+rVV10 is usually too narrow, so it needn't be nearer the real one than the gap without."], "caution": "Some of these results are doubtful; see the notes after them.", "values": {"infrared_active_lines": 9, "strongest_line_cm-1": null}, "structure": {"cell": {"a": 4.124, "b": 5.866, "c": 4.182}, "sites": [["Ca", "1a", 0, 0, 0], ["Sn", "1d", 0.5, 0.5, 0.4677], ["Se", "1c", 0.5, 0, 0.497], ["S", "1b", 0, 0.5, 0.033]], "relaxed_in": "r²SCAN+rVV10", "starting_structure": "a calculated one from the Alexandria database"}, "ground_state": {"method": "r²SCAN+rVV10", "program": "dft", "energy_above_hull_meV_per_atom": 82, "magnetic_order": "none"}, "notes_on_the_results": {"notes": ["In r²SCAN+rVV10 the least direct gap is only 0.18 eV, under our limit of 0.3 eV, below which the response to a field may not be converged. So the spectrum's numbers are only as calculated, and none but the number of lines counts as a value.", "By symmetry, the optical modes are 3A1 + 3B1 + 3B2, seen in both Raman and infrared spectra.", "The Born charges, as means over directions and each element's atoms, are 2.05 for Ca, 4.84 for Sn, −3.32 for Se and −3.57 for S. A line's dipole needn't follow from the mean Born charges, since their principal values run from 3.66 to 6.16 for Sn, from −6.02 to −1.93 for Se and from −4.95 to −1.83 for S.", "The highest longitudinal wave lies at 239 cm⁻¹.", "Spin–orbit coupling closes the gap in r²SCAN+rVV10, so these values, which leave it out, may be far off.", "The remaining notes are on the crystal's structure and ground state.", "In r²SCAN+rVV10, a gap as narrow as this crystal's is often half the real one, or less."]}, "run_times": {"this_property": ["r²SCAN+rVV10 finite-difference Γ-point phonons with their ground state, 2 runs (4 atoms): 74 s (392 k-points) and 3.4 min (1,400 k-points) on 16 vCPUs (Intel Xeon).", "r²SCAN DFPT permittivity and Born charges with their ground state (4 atoms, 392 k-points, further k-points of its own for the field's response): 98 s on 16 vCPUs (Intel Xeon).", "Together these used 1.7 vCPU-hours."]}}